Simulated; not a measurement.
{"formula": "ScGeSe3", "space_group": "Cmc2_1", "property": "Seebeck coefficient against doping and temperature", "of": {"carriers": "holes"}, "method": {"name": "Boltzmann equation at a constant relaxation time, on r²SCAN's bands with spin–orbit coupling and without rVV10", "program": "The DFT code and BoltzTraP2 26.3.1", "known_error": "In our tests on six undoped semimetals at 300 K, it had the wrong sign in four, and missed the measured coefficients by 9 to 177 μV/K. In later tests with the DFT code on ScAs and WSi₂, whose bands overlap by over 1 eV, it had the right signs, and missed their small coefficients by up to 7 μV/K. Our only test on a doped crystal whose bands overlap by over 0.1 eV in r²SCAN was Cu₃SbSe₄, which is really a semiconductor, and there it missed measured coefficients by up to 340 μV/K. Our checks add no k-points between the lines that a note describes, so a value can occasionally be off by several times what they show, above all where many bands cross near an edge, as in a supercell."}, "notes": ["Each mass is that of one parabolic band with as many holes and the same conductivity or Seebeck coefficient. Those are of the holes alone, and count the undoped crystal's own among them.", "While one sign of carrier conducts, the coefficient depends on how the relaxation time changes with energy, and not on its length. The second set of values has scattering in proportion to the density of states, which in doped crystals missed measurements by more, nearly always falling short, and sometimes had the wrong sign. Among undoped semimetals it had the measured sign in CoSi, NbP, NbAs, TaAs and ScAs, but on r²SCAN's bands not in Fe₂VAl.", "Doping only moves the Fermi level in the static crystal's bands, which is crude at 10²¹ per cm³. Phonon drag and polarons are left out, and whether the crystal can be so doped or so heated isn't calculated."], "caution": "Some of these results are doubtful; see the notes after them.", "values": {"net_doping_per_cm3": [1e+18, 1e+19, 1e+20, 1e+21], "seebeck_coefficient_microvolt_per_K": {"300 K": [0, 0, 0, 0], "600 K": [0, 0, 0, -2], "900 K": [-1, -1, -1, -4]}, "seebeck_coefficient_with_scattering_by_density_of_states_microvolt_per_K": {"300 K": [-2, -2, -2, -13], "600 K": [-8, -8, -9, -21], "900 K": [-13, -13, -14, -26]}, "seebeck_coefficient_by_axis_microvolt_per_K": {"a": {"300 K": [2, 2, 2, 2], "600 K": [3, 3, 3, 3], "900 K": [4, 4, 4, 1]}, "b": {"300 K": [0, 1, 1, 15], "600 K": [14, 14, 15, 30], "900 K": [25, 25, 26, 35]}, "c": {"300 K": [-1, -1, -1, -3], "600 K": [-2, -2, -3, -6], "900 K": [-4, -4, -5, -10]}}, "conductivity_over_relaxation_time_1e18_per_ohm_m_s": {"300 K": [110, 110, 110, 110], "600 K": [110, 110, 110, 110], "900 K": [110, 110, 110, 110]}, "conductivity_over_relaxation_time_by_axis_1e18_per_ohm_m_s": {"a": {"300 K": [120, 120, 120, 130], "600 K": [120, 120, 120, 130], "900 K": [120, 120, 120, 130]}, "b": {"300 K": [7.8, 7.8, 7.8, 8.5], "600 K": [8.0, 8.0, 8.0, 9.1], "900 K": [8.2, 8.2, 8.3, 9.4]}, "c": {"300 K": [210, 210, 210, 200], "600 K": [200, 200, 200, 200], "900 K": [200, 200, 200, 200]}}, "undoped_seebeck_coefficient_microvolt_per_K": {"300 K": 0, "600 K": 0, "900 K": -1}, "undoped_seebeck_coefficient_with_scattering_by_density_of_states_microvolt_per_K": {"300 K": -2, "600 K": -8, "900 K": -13}, "undoped_seebeck_coefficient_by_axis_microvolt_per_K": {"a": {"300 K": 2, "600 K": 3, "900 K": 4}, "b": {"300 K": 0, "600 K": 14, "900 K": 25}, "c": {"300 K": -1, "600 K": -2, "900 K": -4}}, "undoped_conductivity_over_relaxation_time_1e18_per_ohm_m_s": {"300 K": 110, "600 K": 110, "900 K": 110}, "undoped_conductivity_over_relaxation_time_by_axis_1e18_per_ohm_m_s": {"a": {"300 K": 120, "600 K": 120, "900 K": 120}, "b": {"300 K": 7.8, "600 K": 8.0, "900 K": 8.2}, "c": {"300 K": 210, "600 K": 200, "900 K": 200}}, "undoped_carriers_of_each_sign_per_cm3": {"300 K": 1.9e+21, "600 K": 1.9e+21, "900 K": 2e+21}, "fermi_level_below_the_valence_band_top_eV": {"300 K": [0.58, 0.58, 0.59, 0.68], "600 K": [0.57, 0.58, 0.59, 0.68], "900 K": [0.57, 0.57, 0.58, 0.67]}, "conductivity_mass_in_electron_masses": {"300 K": [1.0, 1.0, 1.0, 1.2], "600 K": [1.1, 1.1, 1.1, 1.3], "900 K": [1.1, 1.1, 1.1, 1.3]}, "seebeck_mass_in_electron_masses": {"300 K": [0.55, 0.55, 0.53, 0.36], "600 K": [0.52, 0.52, 0.51, 0.35], "900 K": [0.48, 0.48, 0.47, 0.32]}, "highest_power_factor_over_relaxation_time_1e10_W_per_m_K2_s": {"300 K": null, "600 K": null}, "doping_at_that_power_factor_per_cm3": {"300 K": null, "600 K": null}, "seebeck_coefficient_at_that_power_factor_microvolt_per_K": {"300 K": null, "600 K": null}, "overlap_of_these_bands_eV": 1.48}, "structure": {"cell": {"a": 3.769, "b": 18.929, "c": 6.71}, "sites": [["Sc", "4a", 0, 0.1675, 0], ["Ge", "4a", 0, 0.3552, -0.0037], ["Se", "4a", 0, 0.0808, 0.328], ["Se", "4a", 0, 0.252, 0.6777], ["Se", "4a", 0, 0.4113, 0.3296]], "relaxed_in": "r²SCAN+rVV10", "starting_structure": "a calculated one from the Alexandria database"}, "ground_state": {"method": "r²SCAN+rVV10", "program": "dft", "energy_above_hull_meV_per_atom": 99, "magnetic_order": "none"}, "notes_on_the_results": {"notes": ["The undoped crystal's own electrons and holes change the coefficient by 10 μV/K or more up to 10²¹ per cm³ at 300 K, up to 10²¹ at 600 K and up to 10²¹ at 900 K, and the second set's often at heavier doping and lower temperature too. Those values, of which some even have their sign reversed, hang on the overlap, and on giving electrons and holes the same relaxation time. r²SCAN can close a real gap. HSE06 gives these bands no gap.", "The bands have an overlap of 1.48 eV, against an overlap of 1.52 eV without spin–orbit coupling. A narrow gap or an overlap can change much with the method, and these results with it.", "Within 0.3 eV of their top, the valence bands have maxima at a point near k = (0.09, 0.01, 0.5) (2 valleys). Here k is in the reciprocal axes of the conventional cell. Valleys with a barrier of under 15 meV between them count as one. Where two bands cross, the interpolation can make the crossing look like a valley.", "The sums count the calculated bands' states within 1.2 eV of the band edges, with BoltzTraP2's limit on the Fermi function's argument (fd._FD_XMAX) set to 60. For the second set, our script finds the mean squared velocity at each energy in bins of 0.005 meV, on up to eight randomly shifted k-meshes.", "BoltzTraP2 interpolated the bands from 1,398 k-points that symmetry leaves distinct, and misses further points in and around the overlap by about 1 meV. The crystal's lattice planes lie up to 9.5 Å apart, so each k-point near a band edge was put on a line of 16 across the zone, at right angles to those planes. As a check, the sums were repeated with lines of half as many, and with a Fourier series that is smoother from one line to the next, and on a coarser mesh of the interpolated bands, each time with other random shifts. That changes the given tables of Seebeck coefficients and conductivities by 2% or less, with a coefficient's size taken as at least 86 μV/K and at most 500. Any that it changes by over 5%, or doesn't give, is null, as is an axis's coefficient wherever its conductivity is. So is any mass or power factor that rests on one, or itself changes by over 10%, or whose best doping isn't settled.", "If the real crystal has a gap, even HSE06 may leave it too narrow or closed, since the structure was relaxed without one, which can move the bonds that set it.", "The undoped values hang on the overlap, and the coefficient above all on the assumption that electrons and holes have the same relaxation time.", "The values without an axis are for grains of all orientations side by side. It can conduct under 5% as well along b as it does at best, so the coefficient there is of little use, and a few carriers of the other sign can set it.", "The highest power factor is sought among the dopings of 10¹⁷ to 10²¹ per cm³ that give the coefficient the carriers' own sign, and leave the Fermi level within 0.5 eV of the overlap. At 900 K there is no such doping."]}, "run_times": {"this_property": ["r²SCAN single point, 2 runs (10 atoms): 9 s (36 k-points) and 36 s (360 k-points) on 4 vCPUs (AMD EPYC).", "r²SCAN single point with band energies (10 atoms, 240 k-points, bands at 182 k-points): 22 s on 16 vCPUs (AMD EPYC).", "r²SCAN+SOC single point with band energies, 4 runs (10 atoms, 240 k-points): from 39 s (bands at 42 k-points) to 2.1 min (bands at 226 k-points) on 16 vCPUs (AMD EPYC), summing to 6.7 min.", "r²SCAN+SOC single point with band energies, 3 runs (10 atoms, 240 k-points, bands at 221 k-points): 3.1 to 3.9 min each on 16 vCPUs (Intel Xeon), summing to 11 min.", "BoltzTraP2, band interpolation and Boltzmann transport, 4 runs (10 atoms, 26 bands): from 60 s to 2.8 min (both of those: 1,398 irreducible k-points) on 4 vCPUs, summing to 7.5 min.", "BoltzTraP2, band interpolation and search for valleys (10 atoms, 26 bands, 741 irreducible k-points): 26 s on 4 vCPUs (AMD EPYC).", "Together these used 5.3 vCPU-hours."]}}